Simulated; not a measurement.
{"series": "The ions of Hf(NMe2)ₙ(OH), in the gas", "what_changes": "the number of NMe2 ligands, n", "about": "These values are gathered from the members' own records, and the series may have further members that aren't given here. A pair of members is compared in the methods that have both. The methods disagree on it if two put it in opposite orders, each by more than any stated margin, and it's otherwise too close to tell if one is within that margin. Signs are counted likewise. A percentage is null where the mean size is within the margin. Agreement between methods doesn't show that they're right.", "quantities": [{"quantity": "the vertical ionisation energy, in eV", "methods_and_checks": ["Single points in PySCF, in a triple-zeta basis with diffuse functions (quadruple zeta for CCSD(T)), on ωB97X-D3(BJ) structures, with a shared spin–orbit shift and, unless the value is vertical, zero-point energy. A member may never have been made. The check that follows covers only the members that are marked as within it. On 24 measured vertical ionisation energies of transition metals' compounds (d⁰ and d¹⁰ halides and oxides, metallocenes and two carbonyls), ωB97M-V is off by a mean of 0.22 eV (2.3%), which passes the limit of 5% that was set beforehand, as do its trends."], "members": [{"member": "Hf(OH)", "note": "In ωB97M-V, Hf(OH)⁺ at the neutral's structure is a mixture of spins (⟨S²⟩ is 0.29, against 0.00 for a pure singlet), and no energy is corrected for that.", "ωB97M-V": 6.54, "PBE0-D3(BJ)": 6.55, "r²SCAN-D4": 6.48, "B2GP-PLYP-D3(BJ)": 6.54, "CCSD(T)": 6.6}, {"member": "Hf(NMe2)(OH)", "ωB97M-V": 6.49, "PBE0-D3(BJ)": 6.24, "r²SCAN-D4": 6.07, "B2GP-PLYP-D3(BJ)": 6.33, "CCSD(T)": 6.52}, {"member": "Hf(NMe2)2(OH)", "ωB97M-V": 5.77, "PBE0-D3(BJ)": 5.81, "r²SCAN-D4": 5.87, "B2GP-PLYP-D3(BJ)": 5.72}, {"member": "Hf(NMe2)3(OH)", "ωB97M-V": 7.81, "PBE0-D3(BJ)": 7.38, "r²SCAN-D4": 7.06, "B2GP-PLYP-D3(BJ)": 7.79}], "agreement": {"margin": 0.05, "all methods": {"on_each_member's_sign": {"agree": 4, "disagree": 0}, "on_each_pair's_order": {"agree": 5, "disagree": 0, "too_close_to_tell": 1}}, "PBE0-D3(BJ) against ωB97M-V": {"on_each_member's_sign": {"agree": 4, "disagree": 0}, "on_each_pair's_order": {"agree": 5, "disagree": 0, "too_close_to_tell": 1}, "mean_difference": -0.157, "mean_absolute_difference_as_percent_of_the_mean_size": 2.7, "mean_absolute_difference_in_changes_between_members_as_percent_of_their_mean_size": 27.1}, "r²SCAN-D4 against ωB97M-V": {"on_each_member's_sign": {"agree": 4, "disagree": 0}, "on_each_pair's_order": {"agree": 5, "disagree": 0, "too_close_to_tell": 1}, "mean_difference": -0.282, "mean_absolute_difference_as_percent_of_the_mean_size": 5.0, "mean_absolute_difference_in_changes_between_members_as_percent_of_their_mean_size": 47.2}, "B2GP-PLYP-D3(BJ) against ωB97M-V": {"on_each_member's_sign": {"agree": 4, "disagree": 0}, "on_each_pair's_order": {"agree": 5, "disagree": 0, "too_close_to_tell": 1}, "mean_difference": -0.0575, "mean_absolute_difference_as_percent_of_the_mean_size": 0.9, "mean_absolute_difference_in_changes_between_members_as_percent_of_their_mean_size": 8.3}, "CCSD(T) against ωB97M-V": {"on_each_member's_sign": {"agree": 2, "disagree": 0}, "on_each_pair's_order": {"agree": 0, "disagree": 0, "too_close_to_tell": 1}, "mean_difference": 0.045, "mean_absolute_difference_as_percent_of_the_mean_size": 0.7, "mean_absolute_difference_in_changes_between_members_as_percent_of_their_mean_size": null}}}, {"quantity": "the adiabatic ionisation energy, in eV", "methods_and_checks": ["Single points in PySCF, in a triple-zeta basis with diffuse functions (quadruple zeta for CCSD(T)), on ωB97X-D3(BJ) structures, with a shared spin–orbit shift and, unless the value is vertical, zero-point energy. A member may never have been made. Each ion has the lowest form that any start reached. Other isomers weren't searched for, and may lie lower. The check that follows covers only the members that are marked as within it. On 23 measured adiabatic ionisation energies of transition metals' compounds (small oxides, carbonyls, Cp compounds and three monofluorides), ωB97M-V is off by a mean of 0.22 eV (2.9%), which passes the limit of 5% that was set beforehand, as do its trends."], "members": [{"member": "Hf(OH)", "note": "In ωB97M-V, Hf(OH)⁺ is a mixture of spins (⟨S²⟩ is 0.22, against 0.00 for a pure singlet), and no energy is corrected for that.", "ωB97M-V": 6.42, "PBE0-D3(BJ)": 6.43, "r²SCAN-D4": 6.38, "B2GP-PLYP-D3(BJ)": 6.44, "CCSD(T)": 6.5}, {"member": "Hf(NMe2)(OH)", "ωB97M-V": 6.17, "PBE0-D3(BJ)": 5.9, "r²SCAN-D4": 5.66, "B2GP-PLYP-D3(BJ)": 6.02, "CCSD(T)": 6.24}, {"member": "Hf(NMe2)2(OH)", "ωB97M-V": 5.55, "PBE0-D3(BJ)": 5.57, "r²SCAN-D4": 5.59, "B2GP-PLYP-D3(BJ)": 5.51}, {"member": "Hf(NMe2)3(OH)", "ωB97M-V": 7.09, "PBE0-D3(BJ)": 6.86, "r²SCAN-D4": 6.72, "B2GP-PLYP-D3(BJ)": 7.04}], "agreement": {"margin": 0.05, "all methods": {"on_each_member's_sign": {"agree": 4, "disagree": 0}, "on_each_pair's_order": {"agree": 6, "disagree": 0}}, "PBE0-D3(BJ) against ωB97M-V": {"on_each_member's_sign": {"agree": 4, "disagree": 0}, "on_each_pair's_order": {"agree": 6, "disagree": 0}, "mean_difference": -0.117, "mean_absolute_difference_as_percent_of_the_mean_size": 2.1, "mean_absolute_difference_in_changes_between_members_as_percent_of_their_mean_size": 22.8}, "r²SCAN-D4 against ωB97M-V": {"on_each_member's_sign": {"agree": 4, "disagree": 0}, "on_each_pair's_order": {"agree": 6, "disagree": 0}, "mean_difference": -0.22, "mean_absolute_difference_as_percent_of_the_mean_size": 3.8, "mean_absolute_difference_in_changes_between_members_as_percent_of_their_mean_size": 40.7}, "B2GP-PLYP-D3(BJ) against ωB97M-V": {"on_each_member's_sign": {"agree": 4, "disagree": 0}, "on_each_pair's_order": {"agree": 6, "disagree": 0}, "mean_difference": -0.055, "mean_absolute_difference_as_percent_of_the_mean_size": 1.0, "mean_absolute_difference_in_changes_between_members_as_percent_of_their_mean_size": 10.7}, "CCSD(T) against ωB97M-V": {"on_each_member's_sign": {"agree": 2, "disagree": 0}, "on_each_pair's_order": {"agree": 1, "disagree": 0}, "mean_difference": 0.075, "mean_absolute_difference_as_percent_of_the_mean_size": 1.2, "mean_absolute_difference_in_changes_between_members_as_percent_of_their_mean_size": 4.0}}}, {"quantity": "the adiabatic electron affinity, in eV", "methods_and_checks": ["Single points in PySCF, in a triple-zeta basis with diffuse functions (quadruple zeta for CCSD(T)), on ωB97X-D3(BJ) structures, with a shared spin–orbit shift and, unless the value is vertical, zero-point energy. A member may never have been made. Each ion has the lowest form that any start reached. Other isomers weren't searched for, and may lie lower. The check that follows covers only the members that are marked as within it. On 36 measured adiabatic electron affinities of transition metals' compounds (mostly oxides and carbonyls, with only two halides), ωB97M-V is off by a mean of 0.20 eV (9.8%), which passes the limit of 12% that was set beforehand, as do its trends."], "members": [{"member": "Hf(OH)", "note": "In ωB97M-V the anion lies above the neutral and a free electron, so it's at best metastable. Hf(OH)⁻ holds its electron so weakly that more diffuse functions might bind it markedly more. In ωB97M-V, Hf(OH)⁻ slid away from the electronic state that it started in.", "ωB97M-V": -0.16, "PBE0-D3(BJ)": 0.08, "r²SCAN-D4": 0.19, "B2GP-PLYP-D3(BJ)": -0.12, "CCSD(T)": -0.04}, {"member": "Hf(NMe2)(OH)", "ωB97M-V": 0.05, "PBE0-D3(BJ)": 0.24, "r²SCAN-D4": 0.44, "B2GP-PLYP-D3(BJ)": 0.06, "CCSD(T)": 0.09}, {"member": "Hf(NMe2)2(OH)", "ωB97M-V": 0.26, "PBE0-D3(BJ)": 0.22, "r²SCAN-D4": 0.18, "B2GP-PLYP-D3(BJ)": 0.3}, {"member": "Hf(NMe2)3(OH)", "note": "In ωB97M-V the anion lies above the neutral and a free electron, so it's at best metastable. Hf(NMe2)3(OH)⁻ holds its electron so weakly that more diffuse functions might bind it markedly more.", "ωB97M-V": -0.69, "PBE0-D3(BJ)": -0.54, "r²SCAN-D4": -0.48, "B2GP-PLYP-D3(BJ)": -0.64}], "agreement": {"margin": 0.05, "all methods": {"on_each_member's_sign": {"agree": 2, "disagree": 1, "too_close_to_tell": 1}, "on_each_pair's_order": {"agree": 4, "disagree": 1, "too_close_to_tell": 1}}, "PBE0-D3(BJ) against ωB97M-V": {"on_each_member's_sign": {"agree": 2, "disagree": 1, "too_close_to_tell": 1}, "on_each_pair's_order": {"agree": 5, "disagree": 0, "too_close_to_tell": 1}, "mean_difference": 0.135, "mean_absolute_difference_as_percent_of_the_mean_size": 53.4, "mean_absolute_difference_in_changes_between_members_as_percent_of_their_mean_size": 28.8}, "r²SCAN-D4 against ωB97M-V": {"on_each_member's_sign": {"agree": 2, "disagree": 1, "too_close_to_tell": 1}, "on_each_pair's_order": {"agree": 4, "disagree": 1, "too_close_to_tell": 1}, "mean_difference": 0.217, "mean_absolute_difference_as_percent_of_the_mean_size": 88.8, "mean_absolute_difference_in_changes_between_members_as_percent_of_their_mean_size": 50.7}, "B2GP-PLYP-D3(BJ) against ωB97M-V": {"on_each_member's_sign": {"agree": 3, "disagree": 0, "too_close_to_tell": 1}, "on_each_pair's_order": {"agree": 6, "disagree": 0}, "mean_difference": 0.035, "mean_absolute_difference_as_percent_of_the_mean_size": 12.1, "mean_absolute_difference_in_changes_between_members_as_percent_of_their_mean_size": 3.9}, "CCSD(T) against ωB97M-V": {"on_each_member's_sign": {"agree": 0, "disagree": 0, "too_close_to_tell": 2}, "on_each_pair's_order": {"agree": 1, "disagree": 0}, "mean_difference": 0.08, "mean_absolute_difference_as_percent_of_the_mean_size": 76.2, "mean_absolute_difference_in_changes_between_members_as_percent_of_their_mean_size": 38.1}}}, {"quantity": "the peak of the total cross section for ionisation by electrons, in Å²", "methods_and_checks": ["The binary-encounter-Bethe (BEB) model, on PySCF's Hartree–Fock orbitals with its threshold moved to DFT's ionisation energy, or on G₀W₀'s levels from ωB97X-D3(BJ). Both have core potentials beyond Ne. On 1 measured peak cross section of a transition metal's compound, BEB on Hartree–Fock's levels is off by 0.30 Å² (2.0%), but that is too few to judge."], "members": [{"member": "Hf(OH)", "BEB on Hartree–Fock's levels": 8.41, "BEB on G₀W₀'s levels": 8.99}, {"member": "Hf(NMe2)(OH)", "BEB on Hartree–Fock's levels": 14.7, "BEB on G₀W₀'s levels": 16.7}, {"member": "Hf(NMe2)2(OH)", "BEB on Hartree–Fock's levels": 22.0, "BEB on G₀W₀'s levels": 25.3}, {"member": "Hf(NMe2)3(OH)", "BEB on Hartree–Fock's levels": 29.7, "BEB on G₀W₀'s levels": 33.7}], "agreement": {"BEB on G₀W₀'s levels against BEB on Hartree–Fock's levels": {"on_each_member's_sign": {"agree": 4, "disagree": 0}, "on_each_pair's_order": {"agree": 6, "disagree": 0}, "mean_difference": 2.47, "mean_absolute_difference_as_percent_of_the_mean_size": 13.2, "mean_absolute_difference_in_changes_between_members_as_percent_of_their_mean_size": 16.2}}}, {"quantity": "the mean static electronic polarisability, in Å³", "methods_and_checks": ["ωB97M-V without its VV10 term, in PySCF, with all electrons in x2c-TZVPPall and diffuse functions. The polarisability is the electronic part alone, from the dipole in small static fields. The check that follows covers only the members that are marked as within it. On 16 measured polarisabilities (of hydrides, halides, three metallocenes and OsO4), ωB97M-V is off by a mean of 0.31 Å³ (3.6%), which passes the limit of 6% that was set beforehand, as do its trends."], "members": [{"member": "Hf(OH)", "ωB97M-V": 13.9}, {"member": "Hf(NMe2)(OH)", "ωB97M-V": 17.0}, {"member": "Hf(NMe2)2(OH)", "ωB97M-V": 19.3}, {"member": "Hf(NMe2)3(OH)", "ωB97M-V": 22.6}]}]}